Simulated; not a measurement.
{"formula": "BaFe2Ga9", "space_group": "P6/mmm", "property": "plasma frequency and Fermi velocity", "method": {"name": "r²SCAN", "program": "The DFT code and BoltzTraP2 26.3.1", "known_error": "In our tests on 28 metals, its plasma frequencies missed the measured ones by 13% in the median and were mostly too high, most of all in the magnets Fe and FeSn, at 1.7 and 2.6 times the measured."}, "notes": ["BoltzTraP2 interpolated the bands from 247 irreducible k-points. The sums over the Fermi surface are at 300 K, without spin–orbit coupling. The plasma frequency is Drude's, unscreened. All electrons are taken to have one mean free path λ, which isn't calculated. Correlations that make electrons heavier are left out.", "These are the figures of the magnetic order that is given, and can change much with that order.", "The remaining notes are on the crystal's structure and ground state.", "r²SCAN puts the magnetic metals Cr, Fe and Co too low in energy beside many of their compounds, so one that has been made can seem unstable, most of all where that element is among its competing phases.", "r²SCAN can give a metal moments that are too large, or that the real one lacks, and can choose the wrong order."], "caution": "The crystal's structure or ground state is in some doubt; see the notes after the results.", "structure": {"cell": {"a": 8.011, "c": 3.833}, "sites": [["Ba", "1a", 0, 0, 0], ["Fe", "2c", "1/3", "2/3", 0], ["Ga", "3f", 0.5, 0, 0], ["Ga", "6m", 0.2089, 0.4178, 0.5]], "relaxed_in": "r²SCAN", "starting_structure": "a calculated one, made by putting other elements into a structure from the Materials Project or the Crystallography Open Database and relaxing it with the learned potential PET-OMat"}, "values": {"plasma_frequency_eV": 2.33, "rms_fermi_velocity_1e5_m_per_s": 4.34, "resistivity_times_mean_free_path_1e-16_ohm_m2": 50.3, "lowest_plasma_frequency_eV": 2.13, "highest_plasma_frequency_eV": 2.67, "resistivity_times_mean_free_path_along_best_axis_1e-16_ohm_m2": 31.4, "resistivity_times_mean_free_path_along_worst_axis_1e-16_ohm_m2": 72.0}, "ground_state": {"method": "r²SCAN", "program": "dft", "energy_above_hull_meV_per_atom": 48, "magnetic_order": "antiferromagnetic"}, "notes_on_the_results": {"notes": ["The plasma frequency is 2.13 eV in the ab plane and 2.67 along c, with a root mean square of 2.33. On their own k-mesh, these sums have 0.20 states per eV and atom at the Fermi level.", "The resistivity times λ is 72.0 × 10⁻¹⁶ Ω m² in the ab plane and 31.4 along c, with a harmonic mean of 50.3.", "The remaining notes are on the crystal's structure and ground state.", "Against the structure on which the magnetic orders were first compared, the lowest one's relaxation strains the crystal by up to 3.2% and shifts atoms by up to 0.05 Å."]}, "run_times": {"this_property": ["r²SCAN single point with band energies, 5 runs (12 atoms, 468 k-points, spin-polarised): from 32 s (bands at 49 k-points) to 84 s (bands at 320 k-points) on 16 vCPUs (AMD EPYC), summing to 5.3 min.", "BoltzTraP2, band interpolation and Boltzmann transport, 3 runs (12 atoms, 10 bands): from 7 s (49 irreducible k-points) to 7 s (247 irreducible k-points) on 4 vCPUs (AMD EPYC), summing to 21 s.", "Together these used 86 vCPU-minutes."]}}